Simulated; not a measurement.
{"formula": "CaHf(AsO4)2", "space_group": "I-4m2", "property": "spin–orbit splittings at the band edges", "method": {"name": "r²SCAN with spin–orbit coupling", "program": "dft", "known_error": "In our tests on 11 semiconductors with no atom heavier than tellurium, r²SCAN's split-off energies were typically 5% under the measured ones (in Carrier and Wei, arXiv:cond-mat/0403409), while its gaps are usually too narrow, and its spin splittings have had only one test against measurement (Sakano et al., arXiv:1205.3005)."}, "notes": ["The bands, and so the gap, were made self-consistent with spin–orbit coupling, with no atom moved.", "Coordinates of k are in the reciprocal axes of the conventional cell.", "The remaining notes are on the crystal's structure and ground state.", "The gap in r²SCAN is typically 20 to 30% too narrow, by our tests."], "structure": {"cell": {"a": 6.919, "c": 6.136}, "sites": [["Ca", "2a", 0, 0, 0], ["Hf", "2c", 0, 0.5, 0.25], ["As", "2b", 0, 0, 0.5], ["As", "2d", 0, 0.5, 0.75], ["O", "8i", 0.1926, 0, 0.6694], ["O", "8i", 0.3236, 0, 0.0608]], "relaxed_in": "r²SCAN", "starting_structure": "a calculated one from the Alexandria database"}, "values": {"r²SCAN_gap_without_the_coupling_eV": 4.44, "r²SCAN_gap_with_the_coupling_eV": 4.44, "valence_top_at": "near k = (0, 0, 0.21)", "conduction_bottom_at": "Γ", "valence_spin_splitting_meV": 0, "conduction_spin_splitting_meV": 0, "conduction_spin_splitting_coefficient_α_eV_Å": "under 0.05"}, "ground_state": {"method": "r²SCAN", "program": "dft", "energy_above_hull_meV_per_atom": 19, "magnetic_order": "none"}, "notes_on_the_results": {"notes": ["Without the coupling, neither edge is a threefold level that lies clear of the other bands, so no split-off energy is given.", "Spins at the valence edge: the band's two branches lie within 1 meV of each other. The edge is a valley away from the k-points at which time reversal makes them meet, so it has no linear coefficient.", "Spins at the conduction edge: the band's two branches lie within 1 meV of each other. Near Γ they have no splitting that is linear in k, or one with a coefficient under 0.05 eV Å. The fit gives about 0.020, which is too small to be resolved here."]}, "run_times": {"this_property": ["r²SCAN+SOC single point with band energies (12 atoms, 4×4×4 k-mesh, with a search for the band edges over many further k-points): 18 s on 16 vCPUs (AMD EPYC)."]}}